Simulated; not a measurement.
{"material": "amorphous Al₀.₈Nd₀.₂O₁.₅ on 4H-SiC", "family": "amorphous insulators on GaN and silicon carbide", "design": {"channel": "4H-SiC", "host": "Al", "guest": "Nd", "share": 0.2, "nitrogen": 0}, "what": "one cell of amorphous Al₀.₈Nd₀.₂O₁.₅", "formula": "Al37Nd9O69", "method": "Quenched from the melt with the learned potential PET-MAD, which also gave the vibrations, and relaxed with its cell in r²SCAN (our DFT code). The gap with vibrations is from one snapshot, so its difference from the gap at rest is noisy. A gap is at Γ. It passes over one filled level for every 20 anions, and up to as many empty ones that are spread over fewer than ten atoms. Our DFT code is version 0.2.0, and VASP is version 6.6.1, in our patched build r10. PET-MAD gives forces in two ways, as the gradient of its energy and by a quicker direct prediction, which needn't agree with it. This cell was quenched with the gradient, and the glasses in the method's own check against measurements with the direct forces. The optical permittivity is from r²SCAN in VASP.", "check_against_measurements": {"summary": "Barriers for holes were compared with 18 photoemission values from three groups, mostly of simple oxides on GaN. A change of insulator within one group's values was 0.63 eV off, against 1.03 eV for predicting no change, but among the metal oxides alone it was hardly better than predicting no change. Barriers for electrons failed the same check (1.6 eV off, no better than no change), and oxynitrides, the interface's own dipole and the other properties are unchecked.", "properties": {"barrier for holes": {"bar": "missed, with an error in a change of 0.63 eV, where 0.5 was allowed and predicting no change gives 1.03", "least_change_taken_as_resolved": "0.65 eV"}}, "failed": {"barrier for electrons": "an error in a change of 1.63 eV, against a bar of 0.50 and 1.60 for predicting no change"}}, "known_limit": "Against 12 measured cases on GaN and SiC, ten of this method's conduction edges were within about 0.8 eV, as often high as low. MgO's was about 3 eV too low, and that of an oxide of Al and Ti 1.5 eV too high. So a change in the barrier for electrons between insulators was no better than predicting none. Where our DFT code holds a lanthanide's 4f shell in the core, it uses pslibrary's PAW files with an added f projector. That projector was set by agreement with VASP, so a repeat in VASP isn't wholly independent.", "caveats": ["The learned potential treated Nd as La. DFT has Nd with its 4f shell in the core, so the edges leave out any 4f levels.", "By our own rule, a cell is partly crystallised if its cations' strongest Bragg peak is over half a perfect crystal's. Glassy ones have 0.15 to 0.4 of it, and some lie between.", "The hybrid's gaps of these glasses can miss those of real films by about 2 eV either way. Silica's is 9.9 eV against a measured 8.9 (Afanas'ev and Stesmans, 2000), and MgO's barriers on GaN are 2.3 eV for holes and 0.1 for electrons, against a measured 1.2 and 2.8 (Supardan and colleagues, 2019)."], "quench_ps": 13.8, "partly_crystallised": false, "density_g_cm3": 3.875, "optical_permittivity_zz": 2.938, "gap_ev": {"r2scan": 3.972, "hse06": 5.05, "dielectric_dependent_pbe0": 6.661, "dielectric_dependent_pbe0_with_vibrations": 6.514}, "cations": {"Al": {"anions_around": 4.432, "median_bond_angstrom": 1.794}, "Nd": {"anions_around": 7.333, "median_bond_angstrom": 2.499}}, "largest_force_left_ev_angstrom": 0.037, "structure_from_learned_potential": {"lattice_angstrom": [[11.421, 0.0, 0.0], [0.0, 11.421, 0.0], [0.0, 0.0, 11.421]], "sites_fractional": [["O", 0.3453, 0.8207, 0.4582], ["Al", 0.7215, 0.9558, 0.4102], ["O", 0.3836, 0.0528, 0.0235], ["O", 0.9766, 0.2086, 0.4862], ["Al", 0.4039, 0.1369, 0.1581], ["O", 0.7103, 0.752, 0.1458], ["Nd", 0.803, 0.1807, 0.6151], ["Nd", 0.3057, 0.6589, 0.2161], ["Al", 0.29, 0.7144, 0.8267], ["O", 0.3603, 0.275, 0.104], ["O", 0.5646, 0.9416, 0.4279], ["Al", 0.9846, 0.7132, 0.8736], ["O", 0.7712, 0.3692, 0.5171], ["Al", 0.6576, 0.9556, 0.6966], ["O", 0.2322, 0.6315, 0.4284], ["Nd", 0.9924, 0.5188, 0.1387], ["Al", 0.0986, 0.0932, 0.7783], ["Al", 0.8648, 0.2896, 0.1412], ["O", 0.6237, 0.3452, 0.2875], ["Al", 0.6452, 0.1951, 0.2678], ["O", 0.9372, 0.8953, 0.1922], ["O", 0.7594, 0.1782, 0.1684], ["O", 0.3166, 0.0944, 0.2767], ["O", 0.7953, 0.9726, 0.0066], ["O", 0.1479, 0.7633, 0.8645], ["Al", 0.8252, 0.7961, 0.2394], ["O", 0.427, 0.5215, 0.0994], ["O", 0.4305, 0.1908, 0.4743], ["Al", 0.0487, 0.8013, 0.1369], ["O", 0.9649, 0.3284, 0.0224], ["O", 0.5257, 0.9544, 0.8161], ["Al", 0.1021, 0.7182, 0.4146], ["O", 0.5566, 0.3998, 0.5246], ["O", 0.0821, 0.4431, 0.4382], ["O", 0.1716, 0.1405, 0.0627], ["O", 0.1963, 0.5056, 0.1263], ["O", 0.1976, 0.063, 0.4687], ["Al", 0.822, 0.6504, 0.4137], ["Al", 0.2377, 0.466, 0.4312], ["O", 0.9955, 0.6658, 0.7234], ["O", 0.7836, 0.6479, 0.5667], ["Al", 0.4707, 0.5226, 0.9499], ["Al", 0.6655, 0.4133, 0.4156], ["O", 0.8278, 0.3829, 0.7232], ["Al", 0.2816, 0.1871, 0.3986], ["Al", 0.4936, 0.8102, 0.4193], ["Nd", 0.7463, 0.4511, 0.8939], ["O", 0.1471, 0.2334, 0.32], ["O", 0.3199, 0.9667, 0.6517], ["O", 0.0083, 0.7011, 0.0331], ["O", 0.9171, 0.8559, 0.8411], ["Al", 0.4148, 0.3469, 0.5416], ["O", 0.1646, 0.8873, 0.0865], ["O", 0.3484, 0.8278, 0.9184], ["Al", 0.0411, 0.1969, 0.0032], ["Al", 0.2463, 0.9226, 0.5279], ["O", 0.3008, 0.6811, 0.6771], ["O", 0.1698, 0.4554, 0.7147], ["O", 0.6296, 0.5397, 0.7097], ["O", 0.5548, 0.0575, 0.6282], ["Al", 0.2024, 0.8876, 0.9399], ["Al", 0.4305, 0.0374, 0.7238], ["O", 0.7886, 0.8098, 0.3928], ["Al", 0.2167, 0.3133, 0.7442], ["Al", 0.8286, 0.0354, 0.1403], ["O", 0.9322, 0.3493, 0.266], ["O", 0.5199, 0.3844, 0.91], ["O", 0.3544, 0.51, 0.5514], ["O", 0.7001, 0.5565, 0.3727], ["Nd", 0.1221, 0.0497, 0.2315], ["O", 0.1498, 0.1991, 0.6701], ["Nd", 0.9688, 0.5014, 0.6212], ["O", 0.9731, 0.6612, 0.4699], ["Al", 0.3117, 0.5183, 0.7054], ["Al", 0.542, 0.0888, 0.4772], ["O", 0.3996, 0.1613, 0.817], ["Nd", 0.6426, 0.5445, 0.1782], ["O", 0.9571, 0.1277, 0.1259], ["O", 0.7648, 0.0377, 0.7729], ["O", 0.3728, 0.3558, 0.7065], ["Al", 0.6042, 0.8615, 0.1849], ["O", 0.538, 0.1056, 0.2157], ["Al", 0.4571, 0.9367, 0.9523], ["Al", 0.4893, 0.2891, 0.7977], ["O", 0.182, 0.2518, 0.8798], ["Al", 0.2801, 0.147, 0.9473], ["O", 0.273, 0.3215, 0.4841], ["Al", 0.321, 0.4126, 0.154], ["O", 0.6803, 0.1294, 0.4129], ["O", 0.6024, 0.6017, 0.9661], ["O", 0.7261, 0.9536, 0.2449], ["O", 0.5531, 0.877, 0.0465], ["Al", 0.0835, 0.1237, 0.5535], ["O", 0.1144, 0.7349, 0.2605], ["O", 0.6189, 0.2816, 0.7168], ["Al", 0.6745, 0.4077, 0.6415], ["O", 0.5169, 0.6998, 0.5276], ["O", 0.8475, 0.6254, 0.9003], ["O", 0.1149, 0.8441, 0.503], ["O", 0.9821, 0.1105, 0.8811], ["Nd", 0.9222, 0.8236, 0.619], ["O", 0.2048, 0.0205, 0.8638], ["O", 0.5051, 0.774, 0.2708], ["Al", 0.353, 0.6712, 0.5325], ["O", 0.7806, 0.4249, 0.0999], ["O", 0.7656, 0.9724, 0.5593], ["Al", 0.8696, 0.0, 0.8773], ["O", 0.0192, 0.0272, 0.6571], ["O", 0.356, 0.5722, 0.8538], ["O", 0.8781, 0.6502, 0.2594], ["Al", 0.0287, 0.3117, 0.3767], ["O", 0.6706, 0.8008, 0.7087], ["Nd", 0.7104, 0.7756, 0.9283], ["Al", 0.6442, 0.6692, 0.6273], ["O", 0.33, 0.4654, 0.3028]]}, "structure_after_r2scan": {"lattice_angstrom": [[11.33, -0.06, -0.023], [-0.06, 11.144, -0.105], [-0.023, -0.105, 11.543]], "sites_fractional": [["O", 0.3466, 0.823, 0.4616], ["Al", 0.7252, 0.9561, 0.4137], ["O", 0.3831, 0.0503, 0.0236], ["O", 0.9739, 0.2102, 0.4874], ["Al", 0.405, 0.134, 0.1571], ["O", 0.7112, 0.7432, 0.1503], ["Nd", 0.8058, 0.18, 0.6153], ["Nd", 0.3022, 0.6553, 0.2237], ["Al", 0.2883, 0.7146, 0.8264], ["O", 0.3599, 0.2713, 0.0921], ["O", 0.5678, 0.9389, 0.424], ["Al", 0.9856, 0.7146, 0.8739], ["O", 0.7762, 0.3762, 0.5148], ["Al", 0.6553, 0.9574, 0.7028], ["O", 0.2339, 0.63, 0.426], ["Nd", 0.9829, 0.5227, 0.1214], ["Al", 0.0968, 0.0788, 0.7727], ["Al", 0.8669, 0.287, 0.1368], ["O", 0.6195, 0.3459, 0.2895], ["Al", 0.6453, 0.1927, 0.2733], ["O", 0.9403, 0.9045, 0.1923], ["O", 0.7619, 0.1758, 0.1785], ["O", 0.3134, 0.0955, 0.2713], ["O", 0.7938, 0.9707, 0.0049], ["O", 0.1468, 0.7651, 0.8658], ["Al", 0.8276, 0.7994, 0.2403], ["O", 0.4232, 0.5208, 0.0975], ["O", 0.4333, 0.1889, 0.4705], ["Al", 0.0533, 0.8044, 0.1424], ["O", 0.9608, 0.3366, 0.0136], ["O", 0.5252, 0.9568, 0.8196], ["Al", 0.1008, 0.7152, 0.4155], ["O", 0.5594, 0.4051, 0.5236], ["O", 0.0823, 0.442, 0.4463], ["O", 0.1693, 0.1463, 0.0594], ["O", 0.1881, 0.5041, 0.1266], ["O", 0.1962, 0.0614, 0.4679], ["Al", 0.8262, 0.6512, 0.4113], ["Al", 0.2379, 0.4619, 0.4305], ["O", 0.9905, 0.6618, 0.7264], ["O", 0.7792, 0.6545, 0.5618], ["Al", 0.4701, 0.5222, 0.9494], ["Al", 0.6676, 0.4188, 0.4149], ["O", 0.8304, 0.3785, 0.7221], ["Al", 0.2806, 0.1838, 0.3967], ["Al", 0.4939, 0.8057, 0.418], ["Nd", 0.7457, 0.4477, 0.893], ["O", 0.1438, 0.2344, 0.3218], ["O", 0.3081, 0.9669, 0.6586], ["O", 0.0118, 0.708, 0.0337], ["O", 0.9126, 0.8564, 0.8381], ["Al", 0.4171, 0.3461, 0.5409], ["O", 0.1696, 0.8917, 0.0907], ["O", 0.3497, 0.8262, 0.9203], ["Al", 0.0466, 0.2081, 0.99], ["Al", 0.2432, 0.9219, 0.5305], ["O", 0.3003, 0.6828, 0.6779], ["O", 0.168, 0.4547, 0.7106], ["O", 0.6353, 0.5406, 0.714], ["O", 0.5463, 0.0494, 0.6297], ["Al", 0.2059, 0.8912, 0.9455], ["Al", 0.4246, 0.0342, 0.729], ["O", 0.8018, 0.8151, 0.3942], ["Al", 0.2165, 0.313, 0.7489], ["Al", 0.8295, 0.0341, 0.1391], ["O", 0.9356, 0.3558, 0.2594], ["O", 0.5262, 0.3832, 0.907], ["O", 0.3549, 0.5096, 0.5502], ["O", 0.7026, 0.5611, 0.3629], ["Nd", 0.117, 0.0594, 0.2196], ["O", 0.1489, 0.1941, 0.6762], ["Nd", 0.9715, 0.496, 0.6198], ["O", 0.9736, 0.6537, 0.4742], ["Al", 0.3122, 0.5176, 0.7023], ["Al", 0.5437, 0.0856, 0.4824], ["O", 0.3979, 0.1641, 0.8205], ["Nd", 0.6347, 0.5364, 0.1745], ["O", 0.9542, 0.1364, 0.1132], ["O", 0.7617, 0.0494, 0.7756], ["O", 0.374, 0.356, 0.7045], ["Al", 0.603, 0.8551, 0.1855], ["O", 0.5387, 0.1013, 0.2151], ["Al", 0.4614, 0.9346, 0.9548], ["Al", 0.4921, 0.2889, 0.7925], ["O", 0.1855, 0.2673, 0.8885], ["Al", 0.2859, 0.1596, 0.9539], ["O", 0.2733, 0.3177, 0.485], ["Al", 0.3136, 0.4099, 0.149], ["O", 0.6836, 0.1299, 0.4183], ["O", 0.605, 0.599, 0.9698], ["O", 0.7277, 0.9491, 0.2458], ["O", 0.5573, 0.8712, 0.0465], ["Al", 0.0829, 0.1251, 0.5527], ["O", 0.1215, 0.7469, 0.2668], ["O", 0.6186, 0.2781, 0.7073], ["Al", 0.6791, 0.4087, 0.6395], ["O", 0.5175, 0.6999, 0.53], ["O", 0.8525, 0.6192, 0.9116], ["O", 0.1122, 0.8385, 0.5115], ["O", 0.9832, 0.1133, 0.8739], ["Nd", 0.9217, 0.818, 0.6189], ["O", 0.2038, 0.0231, 0.8667], ["O", 0.4994, 0.7662, 0.2694], ["Al", 0.3528, 0.6729, 0.5348], ["O", 0.774, 0.4195, 0.0952], ["O", 0.7612, 0.9702, 0.5652], ["Al", 0.8661, 0.0039, 0.8763], ["O", 0.0126, 0.0238, 0.6499], ["O", 0.3569, 0.5705, 0.8513], ["O", 0.8921, 0.656, 0.2593], ["Al", 0.0237, 0.3145, 0.3751], ["O", 0.6704, 0.8002, 0.7213], ["Nd", 0.7143, 0.7717, 0.9321], ["Al", 0.6439, 0.6714, 0.631], ["O", 0.3258, 0.4586, 0.299]]}, "run_times": ["r²SCAN and HSE06 on the channel's crystal in our DFT code (8 atoms): 8 s on 16 vCPUs (Intel Xeon).", "melt and quench of the insulator on the channel with PET-MAD, 10 runs (290 atoms): 1,314 to 1,888 s each on 16 vCPUs (AMD EPYC).", "r²SCAN relaxation of the stack in our DFT code, 10 runs (386 atoms): 191 to 521 s each on 16 vCPUs (AMD EPYC).", "melt, quench and vibrations of the glass with PET-MAD, on its energy's gradient, 6 runs (115 atoms): 3,627 to 3,780 s each on 4 vCPUs (AMD EPYC).", "r²SCAN relaxation of the glass in our DFT code, 6 runs (115 atoms): 89 to 259 s each on 16 vCPUs (AMD EPYC, Intel Xeon).", "levels of the glass in our DFT code, once with HSE06 and twice with dielectric-dependent PBE0, 6 runs (115 atoms): 187 to 469 s each on 16 vCPUs (AMD EPYC, Intel Xeon)."]}